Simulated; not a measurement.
{"formula": "K2AsBr5", "space_group": "I4mm", "property": "spin–orbit splittings at the band edges", "method": {"name": "r²SCAN with spin–orbit coupling", "program": "dft", "known_error": "In our tests on 11 semiconductors with no atom heavier than tellurium, r²SCAN's split-off energies were typically 5% under the measured ones (in Carrier and Wei, arXiv:cond-mat/0403409), while its gaps are usually too narrow, and its spin splittings have had only one test against measurement (Sakano et al., arXiv:1205.3005)."}, "notes": ["The bands, and so the gap, were made self-consistent with spin–orbit coupling, with no atom moved.", "Coordinates of k are in the reciprocal axes of the conventional cell.", "The remaining notes are on the crystal's structure and ground state.", "The gap of a halide in r²SCAN+rVV10 is typically 25 to 35% too narrow, by our tests."], "values": {"r²SCAN_gap_without_the_coupling_eV": 2.79, "r²SCAN_gap_with_the_coupling_eV": 2.73, "valence_top_at": "near k = (0.58, 0.42, 0)", "conduction_bottom_at": "zone-boundary point k = (0.5, 0, 0.5)", "valence_spin_splitting_meV": 56, "valence_spin_splitting_coefficient_α_eV_Å": 0.35, "conduction_spin_splitting_meV": 0, "conduction_spin_splitting_coefficient_α_eV_Å": 0.1}, "structure": {"cell": {"a": 7.727, "c": 8.963}, "sites": [["K", "4b", 0, 0.5, 0], ["As", "2a", 0, 0, 0.2444], ["Br", "2a", 0, 0, 0.9842], ["Br", "8c", 0.2425, 0.2425, 0.2503]], "relaxed_in": "r²SCAN+rVV10", "starting_structure": "a calculated one from the Alexandria database"}, "ground_state": {"method": "r²SCAN+rVV10", "program": "dft", "energy_above_hull_meV_per_atom": 35, "magnetic_order": "none"}, "notes_on_the_results": {"notes": ["Without the coupling, neither edge is a threefold level that lies clear of the other bands, so no split-off energy is given.", "Spins at the valence edge: the band's two branches lie 56 meV apart. The edge lies 0.096 Å⁻¹ from the zone-boundary point k = (0.5, 0.5, 0), where time reversal makes them meet, and 17 meV higher than the band there. Near that point they part by 2αk, with a linear coefficient α of 0.35 eV Å along [1 −1 0], 0.14 along [1 1 0], and next to nothing at right angles to both. The spins mix Rashba's pattern with Dresselhaus's. Their component along any one axis makes up at most 88% of their squared length, with each direction of k weighted by its splitting squared. The points that are equivalent to it, or nearly, have other axes, and over them all the share is 50%. Rashba's pattern makes up 18% of the spins' squared length, with the same weights.", "Spins at the conduction edge: the band's two branches lie within 1 meV of each other. Near the zone-boundary point k = (0.5, 0, 0.5) they part by 2αk, with a linear coefficient α of 0.10 eV Å roughly along [1 0 3] and next to nothing across it. The spins keep mostly to one axis, along [0 1 0]. Their component along it makes up 98% of their squared length, with each direction of k weighted by its splitting squared. The points that are equivalent to it, or nearly, have other axes, and over them all the share is 49%. Rashba's pattern makes up 63% of the spins' squared length, with the same weights."]}, "run_times": {"this_property": ["r²SCAN single point, 2 runs (8 atoms): 7 s (45 k-points) and 9 s (192 k-points) on 4 vCPUs.", "r²SCAN single point with band energies, 2 runs (8 atoms, 45 k-points): 7 s (bands at 20 k-points) and 9 s (bands at 38 k-points) on 4 vCPUs (AMD EPYC).", "r²SCAN+SOC single point with band energies (8 atoms, 45 k-points, with a search for the band edges over many further k-points): 24 s on 16 vCPUs (Intel Xeon).", "Together these used 8.5 vCPU-minutes."]}}